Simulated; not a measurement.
{"formula": "Ti10Ge3As3", "space_group": "P-62m", "property": "plasma frequency and Fermi velocity", "method": {"name": "r²SCAN", "program": "The DFT code and BoltzTraP2 26.3.1", "known_error": "In our tests on 28 metals, its plasma frequencies missed the measured ones by 13% in the median and were mostly too high, most of all in the magnets Fe and FeSn, at 1.7 and 2.6 times the measured."}, "notes": ["BoltzTraP2 interpolated the bands from 429 irreducible k-points. The sums over the Fermi surface are at 300 K, without spin–orbit coupling. The plasma frequency is Drude's, unscreened. All electrons are taken to have one mean free path λ, which isn't calculated. Correlations that make electrons heavier are left out."], "values": {"plasma_frequency_eV": 2.39, "rms_fermi_velocity_1e5_m_per_s": 2.32, "resistivity_times_mean_free_path_1e-16_ohm_m2": 21.8, "lowest_plasma_frequency_eV": 1.65, "highest_plasma_frequency_eV": 3.42, "resistivity_times_mean_free_path_along_best_axis_1e-16_ohm_m2": 11.8, "resistivity_times_mean_free_path_along_worst_axis_1e-16_ohm_m2": 37.6}, "structure": {"cell": {"a": 7.533, "c": 5.175}, "sites": [["Ti", "3f", 0.2555, 0, 0], ["Ti", "3g", 0.7465, 0, 0.5], ["Ti", "4h", "1/3", "2/3", 0.2495], ["Ge", "3f", 0.6148, 0, 0], ["As", "3g", 0.3866, 0, 0.5]], "relaxed_in": "r²SCAN", "starting_structure": "a calculated one from the Alexandria database"}, "ground_state": {"method": "r²SCAN", "program": "dft", "energy_above_hull_meV_per_atom": 14, "magnetic_order": "none"}, "notes_on_the_results": {"notes": ["The plasma frequency is 1.65 eV in the ab plane and 3.42 along c, with a root mean square of 2.39. On their own k-mesh, these sums have 0.65 states per eV and atom at the Fermi level.", "The resistivity times λ is 37.6 × 10⁻¹⁶ Ω m² in the ab plane and 11.8 along c, with a harmonic mean of 21.8."]}, "run_times": {"this_property": ["r²SCAN single point with band energies, 7 runs (16 atoms, 216 k-points): from 16 s (bands at 35 k-points) to 1.9 min (bands at 320 k-points) on 16 vCPUs (AMD EPYC), summing to 6.4 min.", "BoltzTraP2, band interpolation and Boltzmann transport, 4 runs (16 atoms, 9 bands): from 4 s (35 irreducible k-points) to 5 s (429 irreducible k-points) on 4 vCPUs (Intel Xeon), summing to 18 s.", "Together these used 1.7 vCPU-hours."]}}